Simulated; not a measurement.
{"film": "amorphous In–Ga–Zn oxide (In:Ga:Zn = 2:1:1)", "defect": "one F in place of an O", "series": "F atoms in place of O in amorphous In–Ga–Zn oxide (In:Ga:Zn = 2:1:1), from site to site", "method": "Plane-wave PAW DFT in our DFT code, at the one k-point (¼, ¼, ¼) and at the film's own fixed lattice. r²SCAN found the structures, with the middle of a smooth cutoff at 330 eV in the searches and then at 540 eV. HSE06, DD-PBE0 and HISS are single points at those structures, at 510 eV. DD-PBE0 has 1/ε∞ = 0.267 of exact exchange, by the film's calculated ε∞, and HISS is a double range-separated hybrid. An even number of electrons was relaxed without spin, and then tested for a lower magnetic state in r²SCAN, but not in the hybrids. \"HSE06, relaxed\" is no single point, but has each structure converged again in HSE06. At each charge DFT relaxed starting structures about the site. Where a first round of those gave a form of the wanted sort, with an even number of electrons, a learned potential proposed more. The lowest form of that sort was taken, which needn't be the lowest in the cell. Where hops were searched, it then settled, step by step, into any lower minimum that it reaches with its charge kept, either over less than 0.2 eV or, if that minimum is no hop away, by a way no higher than its lowest hop. The film wasn't annealed about it. At +1 it's the ion F⁻ at the chosen O's site, or within 2.5 Å of it. At −1, r²SCAN searched for a form that traps two further electrons on metals, of which one lies within 4.2 Å of that site or of the ion. Where there is none, or the level (+1/−1) lies over the conduction edge, it's a shallow donor as far as this search shows, and any such trap is at most metastable. Its starts had the ion at or beside its site, so that form and level are for an ion that has had no time to diffuse away. Parting into a neutral vacancy and a distant ion is often lower, and is estimated apart, where both were calculated. That adds the vacancy's formation energy to that of the added ion that is its cell's lowest in r²SCAN, with no interaction or barrier. Charge 0 wasn't searched, since all three traps of one electron that we tested gave it to the band in a larger cell. A formation energy has the Fermi level at the same method's conduction edge, counts F from ½F₂ and O from ½O₂ at rest, and has Kumagai and Oba's correction for a charge's images. A level (q/q′) is the Fermi level at which those charges' lowest forms tie. Unless they say otherwise, levels are counted from the same method's conduction edge in the perfect cell, with its atoms at rest, so a positive one is in the band. The valence edge is that cell's highest filled level, and a level under it means that the holes would rather be in the band. Two charges' forms may lie at different places, and what is calculated from both then includes the energy of that move. The edges are from a 2×2×2 mesh through Γ. Electrons that spread over more than a quarter of the atoms are the band's, and give no value. Atoms' charges and spins, lengths and harmonic wavenumbers are r²SCAN's, the last with all but the defect's own atoms held. A free energy adds the ideal gases, those atoms' modes and an O₂'s spin states, less the chosen O's three modes for each O of the film that those atoms include or replace, and no other change in the film's vibrations or edges. To see whether the glass itself had relaxed, each of r²SCAN's forms was undone and relaxed, which can miss a gain. A form one hop away wasn't, and may include one. It's the end of a hop that was recorded, and others may end lower. In, Ga and Zn count as bonded to O, F or N within 2.65, 2.35 and 2.5 Å, and to Cl within 0.35 more. Two anions are bonded within 2.1 Å, or 2.3 with Cl. A metal's count of O leaves out an added O₂. Its bond to O is broken or made if it passes that length by 0.15 Å on both sides. Coordinates are in Å from the middle of the defect's anions, or from the O that has most of a lone hole, as are a form's distances to the chosen site and to other forms. The film's change leaves out any atom that is added or taken out, with its bonds.", "film's_making": "The film is modelled by 8 cubic, periodic and stoichiometric cells of 171 atoms, with no surface and no hydrogen of their own. A learned potential cooled each from a melt, at 10 K/ps from 1,900 to 700 K, at no pressure. r²SCAN relaxed the cells to zero pressure, though a cube keeps a shear stress of about 1 GPa, and aged them: it put a vacancy (neutral, and +2) or a proton at each O, or a hydride beside each metal atom, relaxed, undid that and relaxed again, and kept any form that was over 0.04 eV lower with no O–O or metal–metal bond. A wider search can still find lower ones. A sputtered or ALD film isn't made so, and its structure may differ.", "known_errors": "At 30 sites of ten such defects in three compositions, r²SCAN's search was repeated with up to twice the starts and other random shakes. Of their 55 forms, 51 kept their energy within 0.05 eV. The other four differed by 0.3 to 0.5 eV (20 to 35% of r²SCAN's mean gap), two each way, so a search can miss a lower form. The two that fell were among the five traps beside F or Cl, so the level (+1/−1) may well be too high, there by 0.15 eV. In cells four times as large, relaxed again in r²SCAN at the lower cutoff and with no new search, 55 formation energies moved by 0.13 eV, and 39 levels by 0.12 (root mean squares; both about 9% of that gap). Those of charged added O, of two holes and of two trapped electrons moved by up to 0.5. At the same structures, 16 r²SCAN levels differed in VASP by 0.04 eV, and 47 formation energies by 0.08 (root mean squares; 3 and 6% of that gap). From each method's conduction edge, 27 two-electron levels of added O, and of N, F or Cl in an O's place, lay on average 0.60 eV higher in r²SCAN than in the RPA with G₀W₀'s edge, and 0.42 higher in HSE06 (20 and 14% of G₀W₀'s gap). DD-PBE0's and HISS's differed from the RPA's by 2 and 4% of it (root mean squares).", "lab_check": "No energy or level of this defect in an amorphous film was compared with a measurement, so those and their trends with composition are unchecked. In crystals, the enthalpies of making ZnF₂ and GaF₃ from their metals' oxides and F₂, with O₂ given off, were compared with measured ones, at 298 K and with r²SCAN's harmonic modes. HSE06's were 2.5% off (0.05 eV for each F; a root mean square), within our bar of 0.2 eV, r²SCAN's and DD-PBE0's 3%, and HISS's 6%. In crystalline In₂O₃ and ZnO, r²SCAN's search found no form that traps further electrons. That agrees with measured films of In₂O₃ and (Mg,Zn)O, in which F is a shallow donor, though most of their F gives no carrier. HSE06's gap of amorphous InGaZnO₄ is 21% under measured ones, and DD-PBE0's and HISS's are 8 to 9% over.", "cell": {"atoms": "In36 Ga18 Zn18 O99", "side_Å": 12.94, "film's_density_g/cm³": 6.1}, "site": "cell 8, site 147 (InGa2Zn), an O that was chosen at random, apart from its cell's others", "that_O_in_the_perfect_film": {"its_metals_(and_how_many_O_each_has)": "Ga at 1.86 Å (5 O), Ga at 1.88 Å (5 O), Zn at 2.10 Å (4 O), In at 2.14 Å (6 O)", "Bader_charge_e": -1.32, "electron's_potential_energy_over_the_mean_at_O_eV": -0.79, "atoms_within_3.5_Å_of_it_xyz": "O 0.00 0.00 0.00; Ga 1.17 0.59 1.32; Ga -0.09 -1.84 -0.35; Zn -1.80 -0.06 1.07; In 0.41 1.59 -1.37; O -0.86 1.01 2.35; O 1.30 2.34 0.52; O -1.51 -2.00 1.19; O 2.77 -0.02 0.50; O -1.69 -1.76 -1.40; O -0.80 0.70 -2.81; O 0.84 -2.08 -2.08; O 1.40 -2.70 0.44; O -3.18 0.46 -0.22; O 1.64 -0.30 2.84; O -1.48 2.98 -0.31; O 2.33 1.04 -2.28"}, "cell's_gap_eV": {"r²SCAN": 1.18, "HSE06": 2.25, "DD-PBE0": 3.1, "HISS": 3.16, "HSE06, relaxed": 2.33}, "calculated_static_permittivity_in_the_correction": 13.8, "charges": [{"charge": "+1", "starting_structures": "22", "it_is": "a fluoride ion", "its_anions": [{"atom": "F", "its_metals_(and_how_many_O_each_has)": "Ga at 1.96 Å (4 O), Zn at 2.11 Å (3 O), In at 2.18 Å (5 O)", "Bader_charge_e": -0.79}], "from_the_chosen_site_Å": 0.29, "film's_change": {"furthest_move": "Ga by 1.18 Å", "move_over_0.5_Å": "2 Ga, 4 O and 5 Zn", "bonds_broken": "2 In–O, 2 Ga–O and 6 Zn–O", "bonds_made": "3 Ga–O and 7 Zn–O"}, "atoms_within_3.5_Å_xyz": "F 0.00 0.00 0.00; Ga 1.05 0.60 1.55; Zn -1.84 -0.10 1.01; In 0.42 1.79 -1.18; O -0.70 0.84 2.31; O 2.57 0.00 0.66; O -2.06 -1.43 -1.10; O 1.16 2.39 0.73; O -0.85 0.91 -2.54; Ga -0.14 -2.81 0.43; O -1.56 -2.01 1.45; O 0.53 -2.62 -1.26; O 2.25 1.19 -2.15; O 1.35 -2.72 1.45; O -3.31 0.66 0.00", "its_own_atoms'_wavenumbers_cm⁻¹": [395, 348, 260], "formation_energy_eV": {"r²SCAN": -0.52, "HSE06": -0.29, "DD-PBE0": 0.08, "HISS": 0.16, "HSE06, relaxed": -0.26}, "of_which_the_images'_correction_in_r²SCAN_eV": 0.08, "to_add_for_a_free_energy_eV": {"against": "1 bar of F₂ and 0.2 bar of O₂"}}, {"charge": "−1", "starting_structures": "43, of which 36 shared their charge with a band, or had no bond to hold it", "it_is": "a fluoride ion, with two electrons trapped near it", "its_anions": [{"atom": "F", "its_metals_(and_how_many_O_each_has)": "Ga at 1.94 Å (2 O), Ga at 2.00 Å (4 O)", "Bader_charge_e": -0.8}], "trapped_electrons": {"of_the_highest_filled_level": "Ga with 2 O has 23% (and gains 0.68 e), In with 4 O has 10% (and gains 0.29 e)", "closest_of_those_metals": "Ga–In at 2.66 Å, against 2.97 in the perfect film"}, "from_the_chosen_site_Å": 0.84, "film's_change": {"furthest_move": "Ga by 2.21 Å", "move_over_0.5_Å": "3 Ga, 3 Zn and 11 O", "bonds_broken": "5 In–O, 6 Ga–O and 3 Zn–O", "bonds_made": "3 In–O, 5 Ga–O and 4 Zn–O"}, "atoms_within_3.5_Å_xyz": "F 0.00 0.00 0.00; Ga -1.25 1.44 0.36; Ga -0.58 -1.92 0.06; O 1.09 -2.24 0.58; O -1.64 -1.55 -1.39; O -1.94 -1.42 1.25; In 0.44 2.24 -1.53; In 2.50 -0.79 1.21; O 1.04 0.43 2.68; O 1.00 -1.32 -2.56; O 2.97 0.90 0.24; O -1.90 1.29 2.17; O -2.88 1.36 -0.59; O -0.79 1.28 -3.04", "its_own_atoms'_wavenumbers_cm⁻¹": [387, 262, 169], "trapped_electrons'_Kohn–Sham_level_from_the_conduction_edge_eV": {"r²SCAN": 0.14, "HSE06": -0.28, "DD-PBE0": -1.01, "HISS": -0.65, "HSE06, relaxed": -0.54}, "formation_energy_eV": {"r²SCAN": 3.15, "HSE06": 2.91, "DD-PBE0": 2.61, "HISS": 2.92, "HSE06, relaxed": 2.84}, "of_which_the_images'_correction_in_r²SCAN_eV": 0.14, "to_add_for_a_free_energy_eV": {"against": "1 bar of F₂ and 0.2 bar of O₂"}}], "between_the_charges'_forms_in_r²SCAN_Å": {"+1 and −1": 0.9}, "levels_from_the_conduction_edge_eV": {"(+1/−1)": {"r²SCAN": 1.83, "HSE06": 1.6, "DD-PBE0": 1.26, "HISS": 1.38, "HSE06, relaxed": 1.55}}, "stablest_of_these_charges_at_the_conduction_edge,_before_any_hop": {"r²SCAN": "+1", "HSE06": "+1", "DD-PBE0": "+1", "HISS": "+1", "HSE06, relaxed": "+1"}, "those_methods_agree_on_it": true, "formation_energy_of_this_site's_bare_vacancy,_before_any_settling_elsewhere,_by_charge_eV": {"+2": {"r²SCAN": 4.04, "HSE06": 4.29, "DD-PBE0": 5.07, "HISS": 5.5, "HSE06, relaxed": 4.33}, "0": {"r²SCAN": 4.29, "HSE06": 4.1, "DD-PBE0": 4.15, "HISS": 4.56, "HSE06, relaxed": 4.09}}, "energy_of_filling_it_from_½F₂,_with_electrons_at_the_conduction_edge_eV": {"from charge 0 to +1": {"r²SCAN": -4.81, "HSE06": -4.38, "DD-PBE0": -4.06, "HISS": -4.4, "HSE06, relaxed": -4.35}, "from charge +2 to +1": {"r²SCAN": -4.56, "HSE06": -4.57, "DD-PBE0": -4.99, "HISS": -5.34, "HSE06, relaxed": -4.59}}, "if_it_parts_into_that_vacancy_and_a_distant_ion": {"added_ions_compared_in_this_cell": 2, "formation_energy_of_the_lowest_at_−1_eV": {"r²SCAN": -3.01, "HSE06": -2.99, "DD-PBE0": -3.39, "HISS": -3.62, "HSE06, relaxed": -3.02}, "its_sum_with_the_neutral_vacancy's_eV": {"r²SCAN": 1.28, "HSE06": 1.1, "DD-PBE0": 0.76, "HISS": 0.94, "HSE06, relaxed": 1.07}, "that_sum_over_the_searched_form_at_−1_eV": {"r²SCAN": -1.87, "HSE06": -1.81, "DD-PBE0": -1.85, "HISS": -1.98, "HSE06, relaxed": -1.78}, "level_(+1/−1)_with_that_sum,_from_the_conduction_edge_eV": {"r²SCAN": 0.9, "HSE06": 0.69, "DD-PBE0": 0.34, "HISS": 0.39, "HSE06, relaxed": 0.66}}, "notes": ["At charge +1, this is the form into which it settled while its hops were searched, 0.16 eV under the first search's lowest in r²SCAN. ", "At charge +1, the film doesn't go back once the defect is undone, but in r²SCAN stays 0.11 eV over where it began.", "At charge −1, in r²SCAN and HSE06, the highest filled level lies over the conduction edge or within 0.3 eV of it, so in a larger cell the band may take its electrons.", "At charge −1, the film doesn't go back once the defect is undone, but in r²SCAN stays 1.66 eV over where it began.", "In r²SCAN, HSE06, DD-PBE0, HISS and relaxed HSE06 it's a shallow donor here, unless the ion can leave its site behind, and this form at −1 is at most metastable."], "note_on_the_runs": "A run of rough relaxations has up to four, with the time of all and the steps of the longest.", "run_times": ["rough r²SCAN relaxations of a search, in our DFT code, 35 runs (171 atoms): 118 to 2,583 s each on 4 vCPUs (AMD EPYC, Intel Xeon).", "relaxations with a learned potential, and not DFT (171 atoms): 8 s on one shared H100.", "r²SCAN relaxation and single point, in our DFT code, 6 runs (171 atoms): 174 to 750 s each on 8 vCPUs (AMD EPYC, Intel Xeon).", "single points in HSE06, DD-PBE0, HISS, with the search for lower states, in our DFT code, 3 runs (171 atoms): 47 to 67 s each on one H100.", "HSE06 relaxation and single point, in our DFT code, 3 runs (171 atoms): 23 to 33 s each on one H100.", "r²SCAN force constants by finite differences, in our DFT code, 4 runs (171 atoms): 182 to 664 s each on 8 vCPUs (AMD EPYC, Intel Xeon).", "the molecule F₂ in each method, with its modes, in our DFT code (2 atoms): 270 s on 8 vCPUs (AMD EPYC).", "the molecule O₂ in each method, in our DFT code (2 atoms): 291 s on 8 vCPUs (AMD EPYC).", "rough r²SCAN relaxations of a search, in our DFT code (171 atoms): 51 s on 8 vCPUs (AMD EPYC).", "single points in HSE06, DD-PBE0, HISS, with the search for lower states, in our DFT code (171 atoms): 50 s on one H200.", "HSE06 relaxation and single point, in our DFT code (171 atoms): 29 s on one H200.", "single points in r²SCAN, HSE06, DD-PBE0, HISS, with the search for lower states, in our DFT code (171 atoms): 142 s on one H100.", "single points in HSE06, with the search for lower states, in our DFT code (171 atoms): 44 s on one H200."]}